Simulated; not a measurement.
{"formula": "Pd5PbSi", "space_group": "P4/mmm", "property": "plasma frequency and Fermi velocity", "method": {"name": "r²SCAN", "program": "The DFT code and BoltzTraP2 26.3.1", "known_error": "In our tests on 28 metals, its plasma frequencies missed the measured ones by 13% in the median and were mostly too high, most of all in the magnets Fe and FeSn, at 1.7 and 2.6 times the measured."}, "notes": ["BoltzTraP2 interpolated the bands from 175 irreducible k-points. The sums over the Fermi surface are at 300 K, without spin–orbit coupling. The plasma frequency is Drude's, unscreened. All electrons are taken to have one mean free path λ, which isn't calculated. Correlations that make electrons heavier are left out."], "structure": {"cell": {"a": 3.996, "c": 7.082}, "sites": [["Pd", "1a", 0, 0, 0], ["Pd", "4i", 0, 0.5, 0.3017], ["Pb", "1c", 0.5, 0.5, 0], ["Si", "1b", 0, 0, 0.5]], "relaxed_in": "r²SCAN", "starting_structure": "a calculated one, made by putting other elements into a structure from the Materials Project or the Crystallography Open Database and relaxing it with the learned potential PET-OMat"}, "values": {"plasma_frequency_eV": 3.27, "rms_fermi_velocity_1e5_m_per_s": 6.72, "resistivity_times_mean_free_path_1e-16_ohm_m2": 33.0, "lowest_plasma_frequency_eV": 3.19, "highest_plasma_frequency_eV": 3.44, "resistivity_times_mean_free_path_along_best_axis_1e-16_ohm_m2": 27.7, "resistivity_times_mean_free_path_along_worst_axis_1e-16_ohm_m2": 36.4}, "ground_state": {"method": "r²SCAN", "program": "dft", "energy_above_hull_meV_per_atom": 0, "magnetic_order": "none"}, "notes_on_the_results": {"notes": ["The plasma frequency is 3.19 eV in the ab plane and 3.44 along c, with a root mean square of 3.27. On their own k-mesh, these sums have 0.15 states per eV and atom at the Fermi level.", "The resistivity times λ is 36.4 × 10⁻¹⁶ Ω m² in the ab plane and 27.7 along c, with a harmonic mean of 33.0."]}, "run_times": {"this_property": ["r²SCAN single point with band energies, 2 runs (7 atoms, 384 k-points): 14 s (bands at 75 k-points) and 25 s (bands at 175 k-points) on 4 vCPUs (Intel Xeon).", "r²SCAN single point with band energies (7 atoms, 384 k-points, bands at 320 k-points): 12 s on 16 vCPUs (Intel Xeon).", "BoltzTraP2, band interpolation and Boltzmann transport, 2 runs (7 atoms, 4 bands): 10 s (75 irreducible k-points) and 10 s (175 irreducible k-points) on 4 vCPUs (AMD EPYC).", "Together these used 7.1 vCPU-minutes."]}}